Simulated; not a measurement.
{"formula": "Ag2O", "space_group": "Pn-3m", "property": "quasiparticle band gap", "method": {"name": "G₀W₀ from HSE06, without phonons or spin–orbit coupling", "program": "dft", "known_error": "In our tests on six crystals whose gaps in r²SCAN are too narrow to start from, G₀W₀ from HSE06 without spin–orbit coupling was 0.1 to 0.5 eV wider than the measured gap."}, "notes": ["G₀W₀ from r²SCAN falls short by 0.4 eV in AgI, 0.5 in ZnO and, at worst, 1.35 in CdF₂.", "The DFT code gives the quasiparticle levels, and our own scripts extrapolate them in plane waves and k-points and interpolate them onto a denser mesh of k-points."], "caution": "Some of these results are doubtful; see the notes after them.", "values": {"band_gap_eV": 1.78, "gap_type": "direct", "valence_top_at": "Γ", "conduction_bottom_at": "Γ", "least_direct_gap_eV": 1.78, "numerical_error_eV": 0.06, "quasiparticle_weight_at_valence_top": 0.77, "quasiparticle_weight_at_conduction_bottom": 0.8, "gap_between_the_same_states_in_HSE06_eV": 1.14, "gap_between_the_same_states_with_bare_exchange_eV": 7.8, "band_gap_with_spin_orbit_eV": null}, "measured": ["Measured: band gap 1.2 eV.", "Measured: band gap 1.2 eV (approximate value).", "Measured: band gap 1.4 eV."], "structure": {"origin_choice": 2, "cell": {"a": 4.757}, "sites": [["Ag", "4b", 0, 0, 0], ["O", "2a", 0.25, 0.25, 0.25]], "relaxed_in": "r²SCAN", "starting_structure": "a measured one from the Crystallography Open Database"}, "ground_state": {"method": "r²SCAN", "program": "dft", "energy_above_hull_meV_per_atom": 0, "band_gap_eV": 0.24, "magnetic_order": "none"}, "notes_on_the_results": {"notes": ["On 128 k-points, with the screening and the empty bands cut off at 100 eV, G₀W₀'s gap is an unconverged 1.52 eV. Extrapolating the mesh, from 64 and 128 points, changes that by 0.00 eV. Extrapolating the basis, by runs with harder PAW files and cutoffs of up to 400 eV on a coarser mesh, and by a remainder that is fitted to higher cutoffs in small cells, changes it by +0.26 eV. The numerical error is about ±0.06 eV, mostly from the basis.", "The gap with spin–orbit coupling isn't given as a value. The coupling leaves r²SCAN with a least direct gap of 0.10 eV, too narrow to rule out an inversion of the bands. Adding its shifts all the same would leave 1.64 eV, which may be far out. If the bands are inverted, the shifts go to the wrong states, and that figure is too wide by about twice r²SCAN's inverted gap."]}, "run_times": {"this_property": ["G₀W₀@HSE06 quasiparticle energies with their ground state, 2 runs (6 atoms, 288 bands, 100 eV screening cutoff): 9 s (4 k-points) and 42 s (4×4×4 k-mesh) on 4 vCPUs (AMD EPYC).", "G₀W₀@HSE06 quasiparticle energies with their ground state, 4 runs (6 atoms): from 10 s (4 k-points, 562 bands, 165 eV screening cutoff) to 25 s (4 k-points, 1,999 bands, 400 eV screening cutoff) on 16 vCPUs (AMD EPYC), summing to 70 s.", "r²SCAN single point with band energies, 2 runs (6 atoms): 6 s (128 k-points, bands at 7 k-points) and 7 s (256 k-points, bands at 10 k-points) on 4 vCPUs.", "r²SCAN+SOC single point with band energies (6 atoms, 128 k-points, with a search for the band edges over many further k-points): 6 s on 16 vCPUs (AMD EPYC).", "r²SCAN+SOC single point with band energies (6 atoms, 128 k-points, bands at 7 k-points): 9 s on 4 vCPUs (AMD EPYC).", "Together these used 25 vCPU-minutes."]}}